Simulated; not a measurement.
{"formula": "Ti2Mo3Si3", "space_group": "Ibam", "property": "electric field gradients and quadrupole couplings", "method": {"name": "r²SCAN", "program": "dft", "known_error": "In our tests on 74 crystals, 83 quadrupole couplings of various elements lay typically 10% from the measured ones, and within 25% four times in five, though small ones can be far off."}, "notes": ["The gradients are for atoms at rest. Vzz is the tensor's principal value of largest size. A coupling is the size of eQVzz/h, for the isotope's tabulated quadrupole moment Q (Stone, IAEA, INDC(NDS)-0833, 2021). A site's number counts its element's sites in the structure's order."], "values": {"sites": {"Ti": {"Vzz_1e21_V_per_m2": -0.59, "asymmetry": 0.39, "Vzz_axis": "at 38° to its shortest bond (to Si)", "isotope": "49Ti", "quadrupole_coupling_size_MHz": 3.55, "highest_NQR_line_MHz": 0.749}, "Mo1": {"Vzz_1e21_V_per_m2": 4.27, "asymmetry": 0.26, "isotope": "95Mo", "quadrupole_coupling_size_MHz": 2.27, "highest_NQR_line_MHz": 0.672}, "Mo2": {"Vzz_1e21_V_per_m2": 4.08, "asymmetry": 0.65, "isotope": "95Mo", "quadrupole_coupling_size_MHz": 2.17, "highest_NQR_line_MHz": 0.609}, "Si1": {"Vzz_1e21_V_per_m2": 3.49, "asymmetry": 0.12}, "Si2": {"Vzz_1e21_V_per_m2": 3.27, "asymmetry": 0.6}}}, "structure": {"cell": {"a": 9.719, "b": 9.671, "c": 4.937}, "sites": [["Ti", "8j", 0.0794, 0.2747, 0], ["Mo", "4a", 0, 0, 0.25], ["Mo", "8j", 0.2172, 0.5767, 0], ["Si", "4b", 0.5, 0, 0.25], ["Si", "8j", 0.1634, 0.835, 0]], "relaxed_in": "r²SCAN", "starting_structure": "a guess, made by putting other elements into another crystal's structure, and relaxing or resizing it with learned potentials"}, "ground_state": {"method": "r²SCAN", "program": "dft", "energy_above_hull_meV_per_atom": 14, "magnetic_order": "none"}, "notes_on_the_results": {"notes": ["At Mo1, Mo2, Si1 and Si2, a coarser mesh of k-points may change the gradient by up to a quarter, or by 0.04 × 10²¹ V/m² where it is small.", "The remaining notes are on the crystal's structure and ground state.", "The crystal lies 14 meV per atom above another structure of this formula, one from our own calculations in space group P1."]}, "run_times": {"this_property": ["r²SCAN single point with electric field gradients, 2 runs (16 atoms): 11 s (375 k-points) and 17 s (800 k-points) on 16 vCPUs (AMD EPYC)."]}}